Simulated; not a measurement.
{"formula": "Ca2LaSnO", "space_group": "P4/mmm", "property": "relaxed structure and formation energy", "method": {"name": "r²SCAN", "program": "dft", "known_error": "On compounds other than oxides and halides in our tests, it missed measured formation enthalpies by 0.06 eV per atom and volumes by 1.6% on average. Its competing phases and elements may have used any of our builds. Put on one zero, their energies agreed within 0.13 meV per atom in nine of ten, but about one magnetic run in fifty ended in another state."}, "notes": ["A learned potential took the relaxation's first steps, and DFT finished it. No distortion of lower symmetry was looked for, except any that an order of spins or orbitals brings, so the crystal may be unstable against one.", "The values with spin–orbit coupling rest on a further run, with no atom moved. All the others leave it out.", "The hull is built from a list of measured and predicted phases of these elements, in the same method. Most of those were relaxed by a learned potential and then loosely by DFT, which in a few left the potential's cell as it was.", "The states at the Fermi level are averaged over about 0.1 eV.", "Our list of phases has no other structure of this formula, so none was compared."], "structure": {"cell": {"a": 4.868, "c": 5.016}, "sites": [["Ca", "2e", 0, 0.5, 0.5], ["La", "1a", 0, 0, 0], ["Sn", "1c", 0.5, 0.5, 0], ["O", "1b", 0, 0, 0.5]], "relaxed_in": "r²SCAN", "before_relaxation": {"source": "a calculated one from the Alexandria database", "space_group": "P4/mmm", "cell": {"a": 4.889, "c": 5.042}, "sites": [["Ca", "2e", 0, 0.5, 0.5], ["La", "1a", 0, 0, 0], ["Sn", "1c", 0.5, 0.5, 0], ["O", "1b", 0, 0, 0.5]]}}, "values": {"formation_energy_eV_per_atom": -1.687, "energy_above_hull_meV_per_atom": 82, "cohesive_energy_eV_per_atom": 4.53, "band_gap_eV": 0.0, "states_at_fermi_level_per_eV_per_atom": 0.58, "unenhanced_sommerfeld_coefficient_mJ_per_K2_per_mol_of_atoms": 1.38, "density_g_per_cm3": 4.94, "volume_Å3_per_atom": 23.78, "magnetic_order": "none", "formation_energy_with_spin_orbit_eV_per_atom": -1.688, "band_gap_with_spin_orbit_eV": 0.0, "states_at_fermi_level_with_spin_orbit_per_eV_per_atom": 0.58, "dimensions_of_bonding": 3, "is_polar": false, "nearest_neighbours_Å": {"Ca–O": 2.43, "La–O": 2.51, "La–Sn": 3.44}, "neighbours": {"Ca": "2 O at 2.43 Å (180° apart), 4 Ca at 3.44 Å, 4 La at 3.50 Å and 4 Sn at 3.50 Å", "La": "2 O at 2.51 Å (180° apart) and 4 Sn at 3.44 Å", "Sn": "4 La at 3.44 Å and 8 Ca at 3.50 Å [cuboctahedron]", "O": "4 Ca at 2.43 Å and 2 La at 2.51 Å [OCa₄La₂ octahedron]"}, "lowest_mixture_of_other_formulas": [{"formula": "Ca3SnO", "space_group": "Pm-3m", "share_of_atoms": 0.5, "formation_energy_eV_per_atom": -1.807, "structure_is_from": "the Materials Project"}, {"formula": "CaO", "space_group": "Fm-3m", "share_of_atoms": 0.2, "formation_energy_eV_per_atom": -3.219, "structure_is_from": "the Materials Project"}, {"formula": "La5Sn3", "space_group": "P6_3/mcm", "share_of_atoms": 0.2, "formation_energy_eV_per_atom": -0.832, "structure_is_from": "the Materials Project"}, {"formula": "La3Sn", "space_group": "Pm-3m", "share_of_atoms": 0.1, "formation_energy_eV_per_atom": -0.556, "structure_is_from": "the Materials Project"}], "energy_above_that_mixture_meV_per_atom": 82}, "notes_on_the_results": {"notes": ["The formation energy is relative to fcc Ca, double hcp La, grey Sn and O₂ molecules.", "Weak moments appear on a coarse mesh of k-points, but not on the finest."]}, "run_times": {"relaxation_and_ground_state": ["The learned potential PET-MAD, first guess at the structure, which DFT may not use (5 atoms): 16 s on 4 vCPUs (AMD EPYC).", "r²SCAN single point, 5 runs (5 atoms): from 7 s (5×5×5 k-mesh, spin-polarised) to 28 s (686 k-points, spin-polarised) on 4 vCPUs (Intel Xeon), summing to 64 s.", "r²SCAN relaxation (5 atoms, 320 k-points, spin-polarised, 6 steps): 39 s on 4 vCPUs (Intel Xeon).", "r²SCAN single point with band energies (5 atoms, 360 k-points, bands at 186 k-points): 13 s on 4 vCPUs (Intel Xeon).", "r²SCAN single point with density of states (5 atoms, 216 k-points, 1,728-point k-mesh for the density of states): 18 s on 4 vCPUs (Intel Xeon).", "r²SCAN+SOC single point with density of states (5 atoms, 216 k-points, 1,728-point k-mesh for the density of states): 28 s on 16 vCPUs (Intel Xeon).", "Together these used 17 vCPU-minutes."]}}